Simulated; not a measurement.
{"formula": "ScBi", "space_group": "Fm-3m", "property": "vacancy", "of": {"defect": "Sc vacancy", "charge": 0}, "method": {"name": "r²SCAN+rVV10 supercell, relaxed in a fixed cell", "program": "dft", "known_error": "In 25 pure metals the vacancy's energy was 0.3 eV from the measured one on average and up to 1.1 eV off; no alloy or metallic compound was checked, and of magnetic compounds only two oxides, whose O vacancies were 0.3 and 0.9 eV too high."}, "notes": ["It is in a supercell of 54 atoms that repeats every 12.7 Å.", "In the compound the chemical potential of Sc is at most its element's, and wherever it is lower, the vacancy costs less by as much.", "The values leave out spin–orbit coupling.", "The remaining notes are on the crystal's structure and ground state.", "A real form can lie above another if it is made at high pressure or temperature. DFT can also misrank two forms, as r²SCAN puts rutile above anatase, and hcp Co above bcc."], "caution": "Some of these results are doubtful; see the notes after them.", "structure": {"cell": {"a": 5.983}, "sites": [["Sc", "4a", 0, 0, 0], ["Bi", "4b", 0.5, 0.5, 0.5]], "relaxed_in": "r²SCAN+rVV10", "starting_structure": "a calculated one from the Materials Project"}, "values": {"formation_energy_with_its_atom_put_in_its_element_eV": 3.09, "the_same_with_no_atom_moved_eV": 3.19, "element_as": "hcp Sc (space group P6_3/mmc, ferromagnetic in r²SCAN+rVV10, unlike the real metal; the moments lower that metal by about 40 meV per Sc atom)", "change_of_net_moment_muB": 0.0}, "ground_state": {"method": "r²SCAN+rVV10", "program": "dft", "energy_above_hull_meV_per_atom": 6, "magnetic_order": "none"}, "notes_on_the_results": {"notes": ["The energy with no atom moved is rough, since it adds the gain by relaxing as found on the relaxation's coarser k-points.", "Relaxing moves the nearest atoms: 6 Bi by 0.07 Å inwards.", "The defect shifts the Fermi level of so small a cell, so the energy can lie 0.5 eV above a lone defect's.", "The final run's finer k-points lowered the vacancy's energy by 0.14 eV, which is included. A learned potential (PET-OMat) gave DFT its first guess, and found no other low minimum by pushing the atoms around this vacancy.", "The remaining notes are on the crystal's structure and ground state.", "The crystal lies 6 meV per atom above another structure of this formula, one from our own calculations in space group P6_3/mmc.", "Spin–orbit coupling takes the ground state's density of states at the Fermi level from 0.16 to 0.19 per eV per atom."]}, "run_times": {"this_property": ["The learned potential PET-OMat, relaxations of a supercell with a vacancy (53 atoms, 1 defect position): 42 s on 16 vCPUs (AMD EPYC).", "r²SCAN+rVV10 relaxation in a fixed cell, 2 runs (16 k-points, 4 steps): 17 s (53 atoms) and 17 s (54 atoms) on 16 vCPUs (AMD EPYC).", "r²SCAN+rVV10 single point, 4 runs (53 atoms): from 12 s (16 k-points) to 39 s (5×5×5 k-mesh) on 16 vCPUs (AMD EPYC), summing to 89 s.", "r²SCAN+rVV10 single point, 2 runs (2 atoms): 5 s (432 k-points) and 7 s (15×15×15 k-mesh) on 4 vCPUs (AMD EPYC).", "Together these used 45 vCPU-minutes.", "Its runs, timed or not, include those on the perfect crystal, but not any shared ones behind its element's energy."]}}